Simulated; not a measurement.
{"formula": "MgZnSe2", "space_group": "P-4m2", "property": "a dopant's or impurity's charge states, levels and formation energy", "of": {"defect": "interstitial Al"}, "series": ["Guests between the atoms in MgZnSe2 (P-4m2)", "Al between the atoms in different crystals"], "results": {"r²SCAN+rVV10": {"method": {"name": "r²SCAN+rVV10 supercell at one k-point, searched from several starting structures in PBEsol, with more supplied afterwards, corrected for its size, and set against HSE06's band edges, with the energies of the states that are stable or nearly so from a larger supercell of 96 atoms", "program": "VASP 6.6.1 for the supercells and the alignment of the band edges, and our DFT code for the host's permittivities, gap in HSE06 and competing phases, with our own scripts for the search, the relaxations and the size correction", "known_error": "As it's run here, against 10 measured levels of interstitials (all in Si or Ge), this method was 0.08 eV off on average, or 7% of the gap (18% at worst), where guessing mid-gap is 27% off. Any that it didn't find in the gap (2) count as at its edge. That passed our mark. The tests of the method as it's run here weren't blind: the calculation, and our rules for which values count, were refined after results on those cases had been seen, though nothing was fitted to them. Formation energies were checked only for 8 interstitial 3d metals in Si, and were 0.43 eV (16%) from measured ones on average, and mostly too low.", "formation_energies": "They are VASP's, all lowered by 0.04 eV, which is our DFT code's difference from it on single points at a charge of +3, each with its own elements. That is because VASP's PAW files here are lighter."}, "values": {"host_band_gap_in_HSE06_eV": 2.94, "stable_charges": [3, 1, -1], "further_charges_may_be_stable": true, "transition_levels": [{"charges": "+3/+1", "above_valence_band_eV": 1.68, "below_conduction_band_eV": 1.26}, {"charges": "+1/-1", "above_valence_band_eV": 2.87, "below_conduction_band_eV": 0.07}], "formation_energy_with_fermi_level_at_valence_band_top_eV": {"+3": -2.7, "+2": -0.7, "+1": 0.67, "-1": 6.41, "-2": 9.7, "-3": 13.28}, "formation_energy_with_fermi_level_in_mid_gap_eV": 1.72, "growth_for_these_energies": {"favours_the_defect": "most", "chemical_potentials_from_elements_at_0_K_eV": {"Al": -0.1}, "in_equilibrium_with": ["the phases into which the crystal would decompose, in its place", "elemental Zn", "solid ZnSe from the Materials Project", "solid ZnAl₂Se₄ from the Materials Project"]}, "capture_of_a_carrier": {"charge_before": 2, "captures": "electron", "zero_phonon_line_eV": 1.57, "relaxation_energy_eV": 0.58, "mean_phonon_energy_meV": 26, "huang_rhys_factor": 22.6, "classical_barrier_to_nonradiative_capture_eV": 0.43, "emission_peak_if_radiative_eV": 0.99, "emission_width_at_300_K_eV": 0.42}}, "bader_charges": {"method": "Bader's partition of r²SCAN+rVV10's density in our DFT code, on VASP's structures and spins, in units of e. They are usually much smaller than formal charges.", "by_the_cell's_charge": {"+3": {"guest": 2.24, "nearest_neighbours": [{"element": "Se", "count": 4, "mean_charge": -1.32, "in_the_perfect_crystal": -1.25}]}, "+1": {"guest": 2.18, "nearest_neighbours": [{"element": "Zn", "count": 1, "mean_charge": -0.24, "in_the_perfect_crystal": 0.85}, {"element": "Se", "count": 4, "mean_charge": -1.4, "in_the_perfect_crystal": -1.25}]}, "−1": {"guest": 0.93, "nearest_neighbours": [{"element": "Mg", "count": 1, "mean_charge": 1.64, "in_the_perfect_crystal": 1.64}, {"element": "Zn", "count": 1, "mean_charge": -0.24, "in_the_perfect_crystal": 0.85}, {"element": "Se", "count": 2, "mean_charge": -1.45, "in_the_perfect_crystal": -1.25}]}}}, "second_code": {"method": "Our DFT code repeated the stable states in r²SCAN+rVV10 as single points on VASP's structures and spins, with its own PAW files and its own energies of the elements. It then searched each for a lower electronic state, with the spin free and the atoms held. The structures, the band edges, any change in a larger supercell and any hydrogen-like estimate are taken from the first calculation, so those aren't checked.", "levels_above_valence_band": {"(+3/+1)": {"VASP_eV": 1.68, "dft_eV": 1.69, "difference_as_percent_of_the_gap": 0.2}, "(+1/−1)": {"VASP_eV": 2.87, "dft_eV": 2.88, "difference_as_percent_of_the_gap": 0.1}}, "formation_energy_from_the_elements_in_mid_gap": {"VASP_eV": 1.65, "dft_eV": 1.61, "difference_as_percent": -2.2}, "search_by_charge": {"+3": "It found no state more than 0.05 eV lower.", "+1": "It found no state more than 0.05 eV lower.", "−1": "It found no state more than 0.05 eV lower."}}, "g0w0": {"method": "Our DFT code ran G₀W₀ from r²SCAN, without spin–orbit coupling, on the host's own cell, with a k-mesh of 4×4×3, and on the defect's closed shells, with the supercell's 48 sites and one k-point. A closed shell's quasiparticle gives the level with the atoms held, and our own code corrects that for the cell's size, taking its charge as a point. VASP's energy of the relaxation that follows is added where an electron leaves, and subtracted where one arrives. A level that takes several electrons at once is the mean of its steps. These levels weren't converged in the cell's size or checked against measurements, and a d or f level can depend strongly on the functional from which G₀W₀ starts.", "host's_gap_eV": 3.52, "levels": {"(+1/−1)": {"r²SCAN+rVV10's_level_as_percent_of_HSE06's_gap": 98, "G₀W₀'s_level_above_its_valence_band_eV": 3.28, "as_percent_of_its_gap": 93, "steps": [{"from_charge": 1, "to_charge": 0, "G₀W₀'s_level_with_the_atoms_held_eV": 3.9, "r²SCAN+rVV10's_relaxation_energy_eV": 0.45, "change_in_a_larger_supercell_eV": 0.01}, {"from_charge": -1, "to_charge": 0, "G₀W₀'s_level_with_the_atoms_held_eV": 2.44, "r²SCAN+rVV10's_relaxation_energy_eV": 0.62, "change_in_a_larger_supercell_eV": 0.05}]}}}}, "HSE06": {"method": {"name": "HSE06 supercell at one k-point, with the atoms relaxed from where r²SCAN+rVV10 left them after a search in PBEsol, and from the structures that were supplied afterwards, and corrected for its size, with r²SCAN+rVV10's changes of energy in a larger supercell of 96 atoms", "program": "Our DFT code, after the semilocal runs in VASP 6.6.1, with our own scripts for the search, the relaxations and the size correction", "known_error": "As it's run here, against 9 measured levels of interstitials (all in Si or Ge), this method was 0.13 eV off on average, or 12% of the gap (28% at worst), where guessing mid-gap is 26% off. Any that it didn't find in the gap (2) count as at its edge. That missed our pass mark, since it lacked over a fifth of the levels. It gave no value for 1 more. The tests of the method as it's run here weren't blind: the calculation, and our rules for which values count, were refined after results on those cases had been seen, though nothing was fitted to them."}, "values": {"host_band_gap_eV": 2.94, "stable_charges": [3, 1, -1], "further_charges_may_be_stable": true, "transition_levels": [{"charges": "+3/+1", "above_valence_band_eV": 1.81, "below_conduction_band_eV": 1.13}, {"charges": "+1/-1", "above_valence_band_eV": 2.89, "below_conduction_band_eV": 0.05}]}}, "DD-RSH-CAM": {"method": {"name": "DD-RSH-CAM supercell at one k-point, with the atoms relaxed from where r²SCAN+rVV10 left them after a search in PBEsol, and from the structures that were supplied afterwards, and corrected for its size, with r²SCAN+rVV10's changes of energy in a larger supercell of 96 atoms", "program": "Our DFT code, after the semilocal runs in VASP 6.6.1, with our own scripts for the search, the relaxations and the size correction", "known_error": "As it's run here, against 9 measured levels of interstitials (all in Si or Ge), this method was 0.23 eV off on average, or 20% of the gap (54% at worst), and mostly too high, where guessing mid-gap is 26% off. Any that it didn't find in the gap (2) count as at its edge. That missed our pass mark, since it lacked over a fifth of the levels. It gave no value for 1 more. The tests of the method as it's run here weren't blind: the calculation, and our rules for which values count, were refined after results on those cases had been seen, though nothing was fitted to them."}, "values": {"host_band_gap_eV": 3.75, "stable_charges": [3, 1, -1], "further_charges_may_be_stable": true, "transition_levels": [{"charges": "+3/+1", "above_valence_band_eV": 2.36, "below_conduction_band_eV": 1.39}, {"charges": "+1/-1", "above_valence_band_eV": 3.36, "below_conduction_band_eV": 0.39}]}}}, "agreement": "The functionals r²SCAN+rVV10, HSE06 and DD-RSH-CAM agree that this defect can turn positive (a donor level) or negative (an acceptor level), and that it is stable at a charge of +3, +1 and −1. A level counts here however deep it is, and needn't dope the crystal. Further charges may be stable in each. Of the levels that can be compared, (+1/−1) differs most: r²SCAN+rVV10, HSE06 and DD-RSH-CAM put it 98%, 98% and 90% of the way up their gaps, and differ by 8% of the gap. These results aren't independent: they share the structures that were supplied, the hybrids otherwise start from r²SCAN+rVV10's structures and spins, or from each other's, and try no other charge, and r²SCAN+rVV10 takes HSE06's band edges.", "formation_energy_from_the_elements_in_mid_gap": {"about": "The guest comes from its element at 0 K, and any atom that it replaces returns to its own, so no compound limits their chemical potentials. The Fermi level is in the middle of HSE06's gap, and each method has its own lowest charge there. The elements have r²SCAN's structures and magnetic orders in each method, but for weak moments and moves worth under 0.05 eV, and any change that r²SCAN found in a larger supercell is added in each. Unless it's noted otherwise, the r²SCAN and rev-vdW-DF2 values are VASP's, shifted by our DFT code's difference from it on single points in r²SCAN. The HSE06 value comes from the same code and supercells as its levels, with no dispersion forces. The rev-vdW-DF2 value comes from single points in VASP on r²SCAN's structures and spins, at each charge within 0.5 eV of the lowest in r²SCAN. HSE06's and rev-vdW-DF2's formation energies haven't been checked against measurements.", "r²SCAN+rVV10": {"program": "VASP, shifted towards our DFT code", "charge": 3, "energy_eV": 1.61}, "HSE06": {"program": "our DFT code", "charge": 3, "energy_eV": 1.55, "by_charge_with_fermi_level_at_valence_band_top_eV": {"+3": -2.86, "+1": 0.76, "−1": 6.54}}, "rev-vdW-DF2": {"program": "VASP, shifted towards our DFT code", "charge": 3, "energy_eV": 1.58}, "agreement": {"on_the_sign": "they agree", "spread_eV": 0.06, "spread_as_percent_of_the_mean_size": 4}}, "explaining_quantities": {"about": "These are for the first supercell, and the charges that came out stable, except those whose energy is only an estimate. Each functional relaxes from the last one's structure, and stops once it's predicted to gain under 8 meV more (16 in r²SCAN, after its first step), so distances may be a few hundredths of an Å off its own minimum, or still the last one's. One k-point can split bonds that should be equal, by as much as 6% for a soft centre in a narrow gap, and so a splitting of that size doesn't show a real distortion. A guest's move off its site may be false too. Orbitals are Kohn–Sham ones at the supercell's one k-point, which misses the band edges, and count from that functional's own valence-band top with no correction for the cell's charge, so they aren't transition levels. The nearest atoms needn't all be bonded.", "host_band_edges_on_r²SCAN+rVV10's_structure_with_the_mean_potentials_aligned": {"r²SCAN+rVV10": {"valence_band_top_eV": 0.0, "conduction_band_bottom_eV": 2.42}, "HSE06": {"valence_band_top_eV": -0.35, "conduction_band_bottom_eV": 2.6}}, "host_static_permittivity_in_r²SCAN_principal_values": [7.8, 8.1, 8.1], "r²SCAN+rVV10": {"moments_and_shares": "within VASP's atomic spheres", "by_charge": {"+3": {"nearest_atoms_Å": {"Se": [2.37, 2.38, 2.48, 2.49]}, "largest_move_of_a_host_atom_Å": 2.95, "the_cell's_moment_μB": 0, "highest_filled_orbital": {"eV": -0.31, "percent_on_the_guest": 0}, "lowest_empty_orbital": {"eV": 3.08, "percent_on_the_guest": 2}}, "+1": {"no_atom_moved_in_this_functional": true, "nearest_atoms_Å": {"Zn": [2.45], "Se": [2.48, 2.48, 2.52, 2.58]}, "largest_move_of_a_host_atom_Å": 2.9, "the_cell's_moment_μB": 0, "highest_filled_orbital": {"eV": 1.23, "percent_on_the_guest": 4}, "lowest_empty_orbital": {"eV": 3.16, "percent_on_the_guest": 10}}, "-1": {"nearest_atoms_Å": {"Se": [2.44, 2.58], "Zn": [2.46, 3.05], "Mg": [2.97]}, "largest_move_of_a_host_atom_Å": 1.73, "the_cell's_moment_μB": 0, "highest_filled_orbital": {"eV": 1.67, "percent_on_the_guest": 14}, "lowest_empty_orbital": {"eV": 3.07, "percent_on_the_guest": 13}}}}, "HSE06": {"moments_and_shares": "Hirshfeld's and Voronoi's, in our DFT code", "by_charge": {"+3": {"no_atom_moved_in_this_functional": true, "nearest_atoms_Å": {"Se": [2.37, 2.37, 2.48, 2.48]}, "largest_move_of_a_host_atom_Å": 2.95, "the_cell's_moment_μB": 0, "highest_filled_orbital": {"eV": -0.33, "percent_on_the_guest": 0}, "lowest_empty_orbital": {"eV": 3.67, "percent_on_the_guest": 4}}, "+1": {"nearest_atoms_Å": {"Zn": [2.46], "Se": [2.47, 2.48, 2.52, 2.57]}, "largest_move_of_a_host_atom_Å": 2.92, "the_cell's_moment_μB": 0, "highest_filled_orbital": {"eV": 1.49, "percent_on_the_guest": 10}, "lowest_empty_orbital": {"eV": 3.74, "percent_on_the_guest": 11}}, "-1": {"nearest_atoms_Å": {"Se": [2.45, 2.57], "Zn": [2.48], "Mg": [2.95]}, "largest_move_of_a_host_atom_Å": 1.74, "the_cell's_moment_μB": 0, "highest_filled_orbital": {"eV": 1.93, "percent_on_the_guest": 19}, "lowest_empty_orbital": {"eV": 3.66, "percent_on_the_guest": 18}}}}, "DD-RSH-CAM": {"moments_and_shares": "Hirshfeld's and Voronoi's, in our DFT code", "by_charge": {"+3": {"nearest_atoms_Å": {"Se": [2.36, 2.36, 2.46, 2.47]}, "largest_move_of_a_host_atom_Å": 2.95, "the_cell's_moment_μB": 0, "highest_filled_orbital": {"eV": -0.35, "percent_on_the_guest": 0}, "lowest_empty_orbital": {"eV": 4.46, "percent_on_the_guest": 4}}, "+1": {"nearest_atoms_Å": {"Zn": [2.46], "Se": [2.47, 2.47, 2.51, 2.56]}, "largest_move_of_a_host_atom_Å": 2.92, "the_cell's_moment_μB": 0, "highest_filled_orbital": {"eV": 1.81, "percent_on_the_guest": 11}, "lowest_empty_orbital": {"eV": 4.53, "percent_on_the_guest": 11}}, "-1": {"nearest_atoms_Å": {"Se": [2.44, 2.56], "Zn": [2.5], "Mg": [2.95]}, "largest_move_of_a_host_atom_Å": 1.74, "the_cell's_moment_μB": 0, "highest_filled_orbital": {"eV": 2.22, "percent_on_the_guest": 20}, "lowest_empty_orbital": {"eV": 4.42, "percent_on_the_guest": 19}}}}}, "structure": {"host": {"relaxed_in": "r²SCAN+rVV10", "relaxed_by": "our DFT code", "cell": {"a": 4.081, "c": 5.816}, "sites": [["Mg", "1a", 0, 0, 0], ["Zn", "1c", 0.5, 0.5, 0.5], ["Se", "2g", 0, 0.5, 0.2628]], "starting_structure": "an ordered model of a disordered alloy, made by putting other elements into a structure from the Materials Project or the Crystallography Open Database and relaxing it with the learned potential PET-OMat"}, "defect_in_r²SCAN+rVV10": {"supercell_vectors_Å": [[-4.081, -8.161, -5.816], [4.081, -8.161, 5.816], [-8.161, 4.081, 5.816]], "the_16_nearest_atoms_from_the_guest_by_charge_Å": {"+3": [["Se", 0.0, -1.97, 1.32], ["Se", -0.01, 1.97, 1.33], ["Se", 1.95, 0.01, -1.54], ["Se", -1.95, 0.0, -1.54], ["Mg", 0.0, 0.01, -3.12], ["Zn", -2.09, -2.0, 2.71], ["Zn", 2.08, 1.97, 2.75], ["Zn", 2.08, -1.98, 2.76], ["Zn", -2.07, 2.01, 2.78], ["Mg", -0.02, 4.08, -0.15], ["Mg", -0.02, -4.09, -0.18], ["Mg", -4.17, 0.01, -0.07], ["Mg", 4.18, -0.01, -0.08], ["Zn", 2.12, -2.22, -3.07], ["Zn", -2.13, 2.24, -3.07], ["Zn", 2.12, 2.26, -3.08]], "+1": [["Zn", -0.03, 2.11, -1.25], ["Se", 2.18, -0.46, -1.08], ["Se", -2.2, -0.4, -1.07], ["Se", 0.0, 1.79, 1.78], ["Se", 0.0, -2.1, 1.49], ["Mg", 2.13, 1.57, -2.68], ["Mg", -2.17, 1.6, -2.71], ["Zn", -0.02, 3.97, 0.49], ["Mg", -2.03, -2.41, -2.62], ["Mg", 2.06, -2.46, -2.66], ["Zn", 4.18, -0.41, 0.36], ["Mg", -2.1, 1.69, 3.25], ["Mg", 2.09, 1.71, 3.26], ["Zn", -4.2, -0.42, 0.35], ["Zn", 0.01, -4.26, 0.25], ["Mg", 2.0, -2.31, 3.11]], "-1": [["Se", -0.4, 1.22, 2.07], ["Zn", 1.72, -1.51, 0.91], ["Se", -2.01, -1.33, -0.91], ["Mg", 1.93, 0.51, -2.2], ["Zn", -0.02, 3.01, 0.45], ["Mg", -1.92, 0.7, -2.47], ["Se", 2.08, 2.74, -0.86], ["Mg", 1.88, 0.48, 3.0], ["Se", -2.04, 2.79, -0.96], ["Se", 3.03, -1.67, -1.33], ["Se", 0.11, -3.47, 1.68], ["Se", 0.1, 0.73, -4.02], ["Zn", -4.09, -1.44, 0.31], ["Se", -4.13, 0.63, 1.59], ["Mg", -2.56, 1.01, 3.56], ["Mg", -2.01, -3.39, -2.42]]}}}, "notes": {"on all the methods": ["Charges from +3 to −3 were calculated, in a supercell of 48 atoms whose images lie 10.8 Å apart. There, at one mean-value k-point, away from Γ, VASP relaxed 196 defect structures with PBEsol, and then, with r²SCAN+rVV10, the best at each charge that the defect held. A relaxation stops, often at its first step in the second functional, once it is predicted to gain under 4 meV more in the first or 8 meV in the second (16 after its first step), and that gain is counted. One that runs out of steps may have up to 50 meV left. The size correction (after Kumagai and Oba) uses a static permittivity of 7.8 to 8.1 by axis. Of the structures in PBEsol, 144 began from random places, at charges of +3, +2, +1, 0, −1 and −2, and one of these came to no usable end. An earlier best structure at each such charge was also relaxed further in PBEsol, towards a tolerance of 0.2 meV. Where PBEsol left other forms near the best there, the lowest few were relaxed in r²SCAN+rVV10 too. Last, 15 in PBEsol began from the best structure of a nearby charge. That stage found no clearly lower state that is counted. Since the first supercell's size can decide between close structures, four more of them, at charges of 0 and −1, were relaxed in r²SCAN+rVV10 in a larger one too. No clearly lower state came of that. After all that, three more structures were supplied, since other runs of ours suggested a lower state or a further stable charge. At +2 and +1 there were two that we had reached by relaxations, at this charge or others, from a starting structure with the guest in a host atom's place and that atom beside it. At +3 there was one that we had reached by relaxations, at this charge or others, from a structure that our searches by DFT had found for another guest in this crystal. Each was relaxed in r²SCAN+rVV10 in the first supercell and, if it was sound there, in the larger one, which decides. That lowered r²SCAN+rVV10's own state by 0.34 eV at +3, 0.43 eV at +2 and 0.59 eV at +1. Each form that we had reached so was also tried in PBEsol at any nearby charge where it seemed promising, and only the best were supplied.", "But for what was supplied, only its likeliest places and some random ones were calculated, so a lower one may have been missed.", "A guest that takes a host atom's site, and leaves that atom between the others, can count as this defect too, but the search often misses such forms. The values aren't compared with those of the two as separate defects, which may cost less.", "At a charge of +3 it has in effect taken one Mg's site in the first supercell, so the atom without a site is the host's.", "At a charge of +1 it has in effect taken one Zn's site in the first supercell, so the atom without a site is the host's.", "Only the nearest neighbours are listed, so longer bonds may be left out.", "Every value leaves out spin–orbit coupling, which in r²SCAN+rVV10 narrows the host's gap by 0.12 eV (5%).", "The host was relaxed with its symmetry kept. On a coarser k-mesh that both codes took, VASP's gap with the supercell's PAW files differs from our DFT code's in HSE06 by −0.015 eV (−0.5%), and in DD-RSH-CAM by −0.023 eV (−0.6%).", "DD-RSH-CAM's share of exact exchange comes from the electronic permittivity in r²SCAN, and wasn't made self-consistent. Fitted to the screening in the random-phase approximation on r²SCAN's bands, its inverse range is 1.19 Å⁻¹.", "The search can still miss a lower structure. In 91 settled defects of a random sample, twelve further random starting structures at each charge that they held lowered the least energy at some Fermi level by over 0.1 eV in 11, in r²SCAN's first supercell. The median of those falls was 0.4 eV (17% of the gap), and the largest 1.9 eV. Counting unstable charges too, 27 of 424 states fell by over 0.1 eV. This record's search had one more round than was tested there, and how often that still misses a structure wasn't measured.", "To scale any error here, 0.1 eV is 3.4% of this crystal's gap in HSE06. The tests and other runs of ours that the methods' notes cite mostly used earlier builds of the programs."], "on r²SCAN+rVV10": ["Aligned by the mean electrostatic potential, HSE06's valence-band top lies 0.35 eV below r²SCAN+rVV10's, and its conduction-band bottom 0.18 eV above r²SCAN+rVV10's, whose gap is 2.42 eV with the supercell's settings. Unless it is said below, a deep level stays put while those edges move, so its depth changes by that edge's shift.", "With r²SCAN+rVV10, VASP also relaxed the states that are stable or nearly so in a larger supercell, of 96 atoms whose images lie 14.2 Å apart, and corrected them likewise. That changed their energies by +0.03 eV at +3, +0.03 eV at +2, +0.01 eV at +1, +0.01 eV at 0 and +0.06 eV at −1. The results include those changes, while the structures and the relaxation that follows a capture are the first cell's. Any other charge takes the change of the nearest one that was repeated. Counting from the valence-band top, the first cell alone gave (+3/+1) at 1.70 eV; (+1/−1) at 2.85 eV.", "The level (+3/+1) takes more than one electron at once (negative U), and there the charge +2 lies 0.31 eV higher. The level (+1/−1) takes more than one electron at once, but there the charge 0 lies 0.03 eV higher by a hydrogen-like estimate, so near that a negative U isn't shown.", "At a charge of +3, it has 4 Se at 2.37 to 2.49 Å, and one Mg atom has moved 2.9 Å away from it. At a charge of +1, it has 1 Zn at 2.45 Å and 4 Se at 2.48 to 2.58 Å, and one Zn atom has moved 2.9 Å away from it. At a charge of −1, it has 2 Se at 2.44 to 2.58 Å, 1 Zn at 2.46 Å and 1 Mg at 2.97 Å, and one Zn atom has moved 1.7 Å away from it.", "These energies put the crystal 29 meV per atom above its competing phases of other formulas, which is within the functional's error, so it is taken as level with them, which narrows the chemical potentials' range or fixes them. From its element at 0 K, whatever else that would form, it costs 0.10 eV less.", "At a charge of +2 the defect can capture an electron from the conduction-band bottom, which frees 1.57 eV. The atoms then move, by 3.9 amu^½ Å in mass-weighted distance, and give 0.58 eV to phonons, so the emission peaks at 0.99 eV. Of that relaxation, 0.11 eV is the correction for the cell's size, mostly for the ions' polarisation beyond it. The motion and its forces are only those within the cell. By the forces that set off that motion, the phonons' mean energy is 26 meV, and so the Huang–Rhys factor is 23. That makes the band 0.29 eV wide at half its height in the cold, and 0.42 eV at 300 K. The two states' parabolas cross 0.43 eV up, which is the classical barrier to capture without light. Any error in HSE06's gap passes into these energies. This capture is at the level (+2/+1), 1.37 eV above the valence-band top and 1.57 eV below the conduction-band bottom. That isn't among the levels above, since the state at a charge of +2 misses being stable by 0.31 eV where it comes nearest. In that state, with one unpaired electron and 45% of the atoms' spin on one Zn, it has 4 Se at 2.45 Å and 1 Zn at 2.75 Å, and one Zn atom has moved 3.0 Å away from it. Stiff modes rule the phonons' mean energy, so the Huang–Rhys factor is a lower bound. In our tests of an earlier version of this method in GaN, emission peaks were 0.15 to 0.9 eV too low, or 4 to 26% of its gap.", "With the Fermi level less than 0.90 eV above the valence-band top its energy is below zero, so it would form until it had pushed the Fermi level back.", "The size correction reaches 2.3 eV in the first supercell, so the energy at a charge of +3 is less sure. The level (+1/−1) lies so near the conduction-band bottom that the charge −1 may not be stable. HSE06 often makes so wide a gap too narrow, by a few tenths of an eV or, in the widest, by over 2 eV, so levels may lie further from one edge or both than is given, and one just inside the true gap may be missed. The edges' error also passes into the formation energies of charged states, and of those with a shallow or localised carrier.", "The chemical potentials rest on energies at 0 K in r²SCAN+rVV10, by our DFT code, of the elements, the host and any competing phases, each relaxed within its symmetry and searched for lower magnetic states in small cells. Those phases were picked from lists of known and predicted crystals by earlier calculations and learned potentials' estimates, so one may have been missed. Unmeasured cells that seem to be only the host with a little of the guest weren't counted."], "on HSE06": ["Our DFT code then relaxed the perfect cell and eleven of the defect's structures in HSE06, on the same lattice but without dispersion forces. The perfect cell's atoms moved by up to 0.01 Å, which gained 0.00 eV, and the defect's structures were given the same moves beforehand. The valence-band top and the gap of 2.94 eV are HSE06's by our DFT code for the crystal's own cell, whose atoms were relaxed likewise, but on a k-mesh and with its symmetry kept. That hardly changed the gap.", "At each structure's end our DFT code searched for a lower electronic state, with the net spin free. The atoms were held in that search, so it can miss a state that is lower only once they have moved. For the states that count it found none more than 0.03 eV lower.", "Last, this hybrid relaxed the defect straight from each supplied structure. At +3, +2 and +1 that gave the state that counts, whose gain on relaxing is from there.", "With r²SCAN+rVV10, VASP also relaxed the states that are stable or nearly so in a larger supercell, of 96 atoms whose images lie 14.2 Å apart, and corrected them likewise. That changed their energies by +0.03 eV at +3, +0.03 eV at +2, +0.01 eV at +1, +0.01 eV at 0 and +0.06 eV at −1. HSE06 wasn't run in that cell, and its energies at those charges are given the same changes. Any other charge takes the change of the nearest one that was repeated.", "As the Fermi level rises through the gap, the defect's charge goes from +3 to +1, then −1. (+3/+1) lies 1.81 eV above the valence-band top and 1.13 eV below the conduction-band bottom. It takes more than one electron at once (negative U), and there the charge +2 lies 0.34 eV higher. (+1/−1) lies 2.89 eV above the valence-band top and 0.05 eV below the conduction-band bottom. It takes more than one electron at once, but there the charge 0 lies 0.01 eV higher by a hydrogen-like estimate, so near that a negative U isn't shown.", "Counting from the valence-band top, the study from r²SCAN+rVV10's energies, in the same gap, has (+3/+1) at 1.68 eV; (+1/−1) at 2.87 eV.", "At a charge of +3, it has 4 Se at 2.37 to 2.48 Å, and one Mg atom has moved 3.0 Å away from it. At a charge of +1, it has 1 Zn at 2.46 Å and 4 Se at 2.47 to 2.57 Å, and one Zn atom has moved 2.9 Å away from it. At a charge of −1, it has 2 Se at 2.45 to 2.57 Å, 1 Zn at 2.48 Å and 1 Mg at 2.95 Å, and one Zn atom has moved 1.7 Å away from it.", "The defect's own relaxation in HSE06 gained 0.00 eV at +3, 0.01 eV at +2, 0.01 eV at +1, 0.02 eV at 0, 0.01 eV at −1, 0.02 eV at −2 and 0.02 eV at −3.", "The following capture's numbers are only for information, and aren't settled, since one of its two states isn't counted as stable. At a charge of +2 the defect can capture an electron from the conduction-band bottom, which frees 1.47 eV. The atoms then move, by 3.9 amu^½ Å in mass-weighted distance, and give 0.62 eV to phonons, so the emission peaks at 0.86 eV. Of that relaxation, 0.12 eV is the correction for the cell's size, mostly for the ions' polarisation beyond it. The motion and its forces are only those within the cell. By the forces that set off that motion, the phonons' mean energy is 26 meV, and so the Huang–Rhys factor is 24. That makes the band 0.30 eV wide at half its height in the cold, and 0.44 eV at 300 K. The two states' parabolas cross 0.30 eV up, which is the classical barrier to capture without light. Any error in HSE06's gap passes into these energies. This capture is at the level (+2/+1), 1.47 eV above the valence-band top and 1.47 eV below the conduction-band bottom. That isn't among the levels above, since the state at a charge of +2 misses being stable by 0.34 eV where it comes nearest. In that state, with one unpaired electron and 33% of the atoms' spin on one Zn, it has 4 Se at 2.44 Å and 1 Zn at 2.76 Å, and one Zn atom has moved 2.9 Å away from it.", "The level (+1/−1) lies so near the conduction-band bottom that the charge −1 may not be stable. HSE06 often makes so wide a gap too narrow, by a few tenths of an eV or, in the widest, by over 2 eV, so levels may lie further from one edge or both than is given, and one just inside the true gap may be missed."], "on DD-RSH-CAM": ["Our DFT code then relaxed the perfect cell and eleven of the defect's structures in DD-RSH-CAM, on the same lattice but without dispersion forces. The perfect cell's atoms moved by up to 0.02 Å, which gained 0.04 eV, and the defect's structures were given the same moves beforehand. The valence-band top and the gap of 3.75 eV are DD-RSH-CAM's by our DFT code for the crystal's own cell, whose atoms were relaxed likewise, but on a k-mesh and with its symmetry kept. That widened the gap by 0.01 eV. DD-RSH-CAM's share of exact exchange falls from 100% at short range to 19% at long range, which is the inverse of the crystal's electronic permittivity, and is half way between at 0.4 Å.", "At each structure's end our DFT code searched for a lower electronic state, with the net spin free. The atoms were held in that search, so it can miss a state that is lower only once they have moved. For the states that count it found none more than 0.03 eV lower.", "Last, this hybrid relaxed the defect straight from each supplied structure. At +3, +2 and +1 that gave the state that counts, whose gain on relaxing is from there.", "With r²SCAN+rVV10, VASP also relaxed the states that are stable or nearly so in a larger supercell, of 96 atoms whose images lie 14.2 Å apart, and corrected them likewise. That changed their energies by +0.03 eV at +3, +0.03 eV at +2, +0.01 eV at +1, +0.01 eV at 0 and +0.06 eV at −1. DD-RSH-CAM wasn't run in that cell, and its energies at those charges are given the same changes. Any other charge takes the change of the nearest one that was repeated.", "As the Fermi level rises through the gap, the defect's charge goes from +3 to +1, then −1. (+3/+1) lies 2.36 eV above the valence-band top and 1.39 eV below the conduction-band bottom. It takes more than one electron at once (negative U), and there the charge +2 lies 0.30 eV higher. (+1/−1) lies 3.36 eV above the valence-band top and 0.39 eV below the conduction-band bottom. It takes more than one electron at once, but there the charge 0 lies 0.04 eV higher, so near that a negative U isn't shown.", "Counting from the valence-band top, the study from r²SCAN+rVV10's energies, in HSE06's gap of 2.9 eV, has (+3/+1) at 1.68 eV; (+1/−1) at 2.87 eV. That puts (+3/+1) 1.26 eV and (+1/−1) 0.07 eV below HSE06's conduction-band bottom.", "At a charge of +3, it has 4 Se at 2.36 to 2.47 Å, and one Mg atom has moved 3.0 Å away from it. At a charge of +1, it has 1 Zn at 2.46 Å and 4 Se at 2.47 to 2.56 Å, and one Zn atom has moved 2.9 Å away from it. At a charge of −1, it has 2 Se at 2.44 to 2.56 Å, 1 Zn at 2.50 Å and 1 Mg at 2.95 Å, and one Zn atom has moved 1.7 Å away from it.", "At a charge of −3 it can rearrange, but the best such structure that was found misses being stable by 0.75 eV where it comes nearest: it has 2 Zn at 2.41 to 2.50 Å, 2 Se at 2.41 to 2.53 Å and 1 Mg at 2.96 Å, and 3 Zn atoms have moved 1.2 to 1.4 Å off their sites.", "The defect's own relaxation in DD-RSH-CAM gained 0.01 eV at +3, 0.02 eV at +2, 0.02 eV at +1, 0.03 eV at 0, 0.03 eV at −1, 0.07 eV at −2 and 0.07 eV at −3.", "The following capture's numbers are only for information, and aren't settled, since one of its two states isn't counted as stable. At a charge of +1 the defect can capture a hole from the valence-band top, which frees 2.05 eV. The atoms then move, by 4.0 amu^½ Å in mass-weighted distance, and give 0.60 eV to phonons, so the emission peaks at 1.45 eV. Of that relaxation, 0.11 eV is the correction for the cell's size, mostly for the ions' polarisation beyond it. The motion and its forces are only those within the cell. By the forces that set off that motion, the phonons' mean energy is 32 meV, and so the Huang–Rhys factor is 19. That makes the band 0.33 eV wide at half its height in the cold, and 0.44 eV at 300 K. The two states' parabolas cross 0.87 eV up, which is the classical barrier to capture without light. Any error in DD-RSH-CAM's gap passes into these energies. This capture is at the level (+2/+1), 2.05 eV above the valence-band top and 1.70 eV below the conduction-band bottom. That isn't among the levels above, since the state at a charge of +2 misses being stable by 0.30 eV where it comes nearest. In that state, with one unpaired electron and 34% of the atoms' spin on one Zn, it has 4 Se at 2.43 Å and 1 Zn at 2.76 Å, and one Zn atom has moved 2.9 Å away from it."]}, "run_times": ["HSE06 single point, with a search for lower states, in our DFT code (48 atoms): 129 s on 8 vCPUs (AMD EPYC).", "HSE06 relaxation, with a search for lower states, in our DFT code, 9 runs (48 to 49 atoms): 86 to 999 s each on 8 vCPUs (AMD EPYC, Intel Xeon).", "HSE06 band edges of the host in our DFT code (4 atoms): 5 s on 16 vCPUs (AMD EPYC).", "HSE06 relaxation of the host's own cell in our DFT code (4 atoms): 27 s on 8 vCPUs (Intel Xeon).", "HSE06 band edges of the host in our DFT code (4 atoms): 19 s on 8 vCPUs (Intel Xeon).", "DD-RSH-CAM single point, with a search for lower states, in our DFT code (48 atoms): 221 s on 8 vCPUs (AMD EPYC).", "DD-RSH-CAM relaxation, with a search for lower states, in our DFT code, 9 runs (48 to 49 atoms): 173 to 788 s each on 8 vCPUs (AMD EPYC, Intel Xeon).", "DD-RSH-CAM band edges of the host in our DFT code (4 atoms): 6 s on 16 vCPUs (AMD EPYC).", "DD-RSH-CAM relaxation of the host's own cell in our DFT code (4 atoms): 16 s on 8 vCPUs (Intel Xeon).", "DD-RSH-CAM band edges of the host in our DFT code (4 atoms): 14 s on 8 vCPUs (Intel Xeon).", "HSE06 relaxation, with a search for lower states, in our DFT code, 3 runs (49 atoms): 12 to 16 s each on one H100.", "HSE06 single point, with a search for lower states, in our DFT code (49 atoms): 9 s on one H100.", "DD-RSH-CAM relaxation, with a search for lower states, in our DFT code, 3 runs (49 atoms): 18 to 19 s each on one H100.", "DD-RSH-CAM single point, with a search for lower states, in our DFT code (49 atoms): 16 s on one H100.", "HSE06 single point of a reference in our DFT code (1 atoms): 11 s on 8 vCPUs (AMD EPYC).", "r²SCAN+rVV10 single point, with a search for lower states, in our DFT code, 4 runs (48 to 49 atoms): 41 to 73 s each on 8 vCPUs (AMD EPYC, AMD EPYC 9755).", "r²SCAN+rVV10 single point of a reference in our DFT code (1 atoms): 2 s on 8 vCPUs (AMD EPYC).", "G₀W₀ of the host in our DFT code (4 atoms): 22 s on 16 vCPUs (Intel Xeon).", "G₀W₀ of a doped supercell in our DFT code, 2 runs (49 atoms): 175 to 216 s each on 16 vCPUs (Intel Xeon, Intel Xeon 6975P-C)."]}